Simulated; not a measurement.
{"formula": "Ca2Zn2Al3", "space_group": "C2/m", "property": "electric field gradients and quadrupole couplings", "method": {"name": "r²SCAN", "program": "dft", "known_error": "In our tests on 74 crystals, 83 quadrupole couplings of various elements lay typically 10% from the measured ones, and within 25% four times in five, though small ones can be far off."}, "notes": ["The gradients are for atoms at rest. Vzz is the tensor's principal value of largest size. A coupling is the size of eQVzz/h, for the isotope's tabulated quadrupole moment Q (Stone, IAEA, INDC(NDS)-0833, 2021). A site's number counts its element's sites in the structure's order."], "caution": "Some of these results are doubtful; see the notes after them.", "values": {"sites": {"Ca": {"Vzz_1e21_V_per_m2": 1.0, "asymmetry": 0.66, "isotope": "43Ca", "quadrupole_coupling_size_MHz": 0.983, "highest_NQR_line_MHz": 0.201}, "Zn": {"Vzz_1e21_V_per_m2": 2.89, "asymmetry": 0.31, "isotope": "67Zn", "quadrupole_coupling_size_MHz": 8.53, "highest_NQR_line_MHz": 2.51}, "Al1": {"Vzz_1e21_V_per_m2": -1.0, "asymmetry": 0.67, "Vzz_axis": "at 39° to its shortest bond (to Al)", "isotope": "27Al", "quadrupole_coupling_size_MHz": 3.54, "highest_NQR_line_MHz": 0.988}, "Al2": {"Vzz_1e21_V_per_m2": 1.18, "asymmetry": 0.1, "Vzz_axis": "at 74° to its shortest bond (to Zn)", "isotope": "27Al", "quadrupole_coupling_size_MHz": 4.17, "highest_NQR_line_MHz": 1.25}}}, "structure": {"cell": {"a": 10.808, "b": 4.304, "c": 6.932, "beta": 116.57}, "sites": [["Ca", "4i", 0.3476, 0, 0.221], ["Zn", "4i", 0.3578, 0, 0.7545], ["Al", "2a", 0, 0, 0], ["Al", "4i", 0.1004, 0, 0.4281]], "relaxed_in": "r²SCAN", "starting_structure": "a calculated one from the Alexandria database"}, "ground_state": {"method": "r²SCAN", "program": "dft", "energy_above_hull_meV_per_atom": 71, "magnetic_order": "none"}, "notes_on_the_results": {"notes": ["By Löwdin's projections, Al1's p orbital along the axis of Vzz holds 0.92 electrons, and the two across it 0.98 each on average; Al2's p orbital along the axis of Vzz holds 0.82 electrons, and the two across it 0.93 each on average. These counts move charge from anions to cations, so they compare only between sites with like neighbours, and to about 0.03 electron. In our tests an imbalance of under 0.2 electron followed the gradient poorly.", "At Ca and Zn, a coarser mesh of k-points may change the gradient by up to a quarter, or by 0.04 × 10²¹ V/m² where it is small."]}, "run_times": {"this_property": ["r²SCAN single point with electric field gradients, 2 runs (7 atoms): 10 s (1,323 k-points) and 18 s (2,800 k-points) on 16 vCPUs (AMD EPYC).", "r²SCAN single point (7 atoms, 672 k-points): 7 s on 16 vCPUs (AMD EPYC).", "Together these used 9.3 vCPU-minutes."]}}